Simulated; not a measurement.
{"property": "adsorption energy", "adsorbate": "Pt(MeCp)Me3", "adsorbate_name": "trimethyl(methylcyclopentadienyl)platinum", "adsorbate_formula": "C9H16Pt", "surface": "Ru(0001), with a full layer of H in fcc hollows", "series": ["Adsorption of Pt(MeCp)Me3 on Ru(0001), changing how the surface is ended"], "definition": "The energy of the slab with one adsorbate, less those of the relaxed clean slab and the free adsorbate, so that a negative one means binding. It has no zero-point, thermal or spin–orbit term.", "method": "Plane-wave PAW DFT, with a dipole correction and Gaussian smearing of 0.2 eV, extrapolated to none. r²SCAN+rVV10 relaxed the slabs at a cutoff of 570 eV with a shifted 2×2 mesh, and their energies are single points with a shifted 3×3 mesh. rev-vdW-DF2 and vdW-DF2 each relaxed the lowest structure and its references again, with no search of its own (so a looser form may be lower in it) and with the slab scaled to its own lattice, at 510 eV (570 for vdW-DF2). The free adsorbate is in a box, at Γ with 0.01 eV of smearing, relaxed from a conformer that the learned potential OrbMol chose. The DFT code's cutoffs are the middle of a smooth edge, and its single points have its search for lower electronic states. The slab's runs have no spin.", "slab": "The slab was cut from the bulk crystal, with 4 atomic layers. The lowest 2 are held at the bulk's places. Its cell has 64 Ru and 16 H, and one adsorbate on one side, which is 0.99 per nm².", "search": "The learned potential PET-MAD with D3 and another learned potential proposed poses from 240 starts and 48 further moves. DFT took a few steps in 14 trials, and went on to relax 5. The search was for the whole molecule, and didn't look for its reactions, whose products may lie much lower. A further search with PET-MAD, from 80 more starts, let the molecule's ligands slip on its metal, and DFT's trials include its best whole poses. Starts were put in contact, so a barrier may lie between the gas and a structure here.", "known_errors": "This sort of face wasn't checked against measurements. On others r²SCAN+rVV10 mostly bound small adsorbates too strongly, with mean errors of 23% for atoms, radicals and CO on bare metals, 31% for other molecules there and 41% on bare conducting compounds. Against the RPA on its own structures, on Cu, Ru, Mo and TiN, r²SCAN+rVV10 bound molecules more strongly by 0.42 eV on average (44%, in 38 cases), and atoms and radicals by 0.45 eV (12%, in 17). rev-vdW-DF2 did so by 21% and 13%. In 70 random cases, two searches that were at least as thorough as this one differed by over 0.05 eV in five (by up to 1.2 eV, or about 50%), and in a sixth only one of them found a minimum with the molecule whole. So a lower structure is missed in a few per cent or more. In 25 cases, 1.3 to 2 times the area moved the energy by 0.02 eV on average (1%), and 0.19 at most. On ten metallic faces two more held layers moved CO's and O's energies by 0.06 eV on average (2%), and by 0.13 at most.", "adsorption_energy_eV": {"r²SCAN+rVV10": -0.73, "rev-vdW-DF2": -0.6, "vdW-DF2": -0.55}, "agreement": "The 3 functionals agree on the sign. They span 0.18 eV, or 25% of r²SCAN+rVV10's value.", "log10_of_the_desorption_rate_per_s": {"about": "Only an estimate, which takes the binding energy for the barrier. Its prefactor of 1e16 per second is assumed, and could be off by two or three powers of ten. Each 0.1 eV of error in the energy is about another, and r²SCAN+rVV10 mostly binds too strongly, so the true rate is probably higher, and may lie outside the range. A reaction may come first.", "150 °C": {"r²SCAN+rVV10": 7, "range_over_the_functionals": [7, 9]}, "300 °C": {"r²SCAN+rVV10": 10, "range_over_the_functionals": [10, 11]}}, "in_r²SCAN+rVV10": {"geometry": {"about": "A bond here is a distance within 0.4 Å of the sum of two covalent radii, or 0.3 Å with H.", "binding": "No atom of it is within bonding distance of the surface, and it has no ordinary hydrogen bond.", "pair_that_comes_nearest_to_a_bond_ang": {"adsorbate H to surface Ru": 2.93}, "height_of_its_lowest_C_over_the_outermost_Ru_ang": 3.56, "its_most_changed_bonds_free_and_adsorbed_ang": {"Pt–C": [[2.327, 2.342], [2.332, 2.346], [2.349, 2.363], [2.325, 2.319]]}, "largest_move_in_the_slab_but_for_H_ang": {"Ru": 0.0}, "shortest_distance_to_its_periodic_images_ang": 5.42}, "parts_of_the_energy_eV": {"straining_the_slab": 0.0, "straining_the_adsorbate": 0.01, "between_its_periodic_images_without_the_slab": 0.0, "joining_the_two_in_those_shapes": -0.74}, "rVV10's_term_within_the_whole_eV": -0.55, "bader_charges_e": {"net_on_the_adsorbate's_atoms": 0.07}, "dipole_of_the_free_adsorbate_debye": 1.8, "work_function_clean_and_covered_eV": [5.08, 4.93], "d_band_centre_of_the_clean_site_from_the_fermi_level_eV": {"Ru": -1.82}, "other_relaxed_structures": [{"binding": "It has become C9H17Pt (with H from the slab, with no bond to the surface). Within the slab 3 Ru–H bonds opened.", "energy_from_the_same_zero_eV": 0.49}], "structure": {"about": "In Å, from the slab's nearest atom, with z along the outward normal.", "cell_ang": [[10.788, 0.0, 0.0], [-5.394, 9.343, 0.0], [0.0, 0.0, 28.0]], "adsorbate": ["Pt 3.04 -0.12 4.61", "C 2.89 -1.38 2.64", "C 1.69 -0.59 2.72", "C 0.31 -1.11 2.85", "C 2.08 0.78 2.66", "C 3.51 0.84 2.54", "C 4.00 -0.49 2.53", "H 2.93 -2.46 2.64", "H -0.39 -0.32 3.11", "H 0.25 -1.90 3.60", "H -0.02 -1.55 1.90", "H 1.40 1.62 2.69", "H 4.10 1.74 2.47", "H 5.04 -0.78 2.46", "C 1.76 -0.92 6.01", "H 0.76 -0.56 5.79", "H 2.03 -0.63 7.03", "H 1.79 -2.00 5.93", "C 3.11 1.51 5.87", "H 2.12 1.96 5.93", "H 3.81 2.23 5.45", "H 3.44 1.23 6.86", "C 4.56 -0.89 5.76", "H 5.43 -0.24 5.66", "H 4.28 -0.95 6.81", "H 4.79 -1.89 5.40"], "nearest_atoms_of_the_slab": ["H 0.00 0.00 0.00", "H -1.35 -2.35 0.00", "H 1.35 -2.35 0.00", "H 4.05 2.35 0.00", "H 5.42 -0.01 0.00", "H 1.36 2.34 0.00", "H 2.69 -0.01 -0.01", "H 4.06 -2.35 0.00", "Ru 0.00 -1.56 -1.03", "H 6.75 -2.34 0.01", "H 2.70 -4.67 0.01", "Ru 5.40 -1.56 -1.03", "Ru 4.05 0.77 -1.03", "H -2.69 -0.01 0.01", "H 6.74 2.33 0.01", "H 0.01 -4.68 0.01", "Ru 2.70 -1.56 -1.03", "Ru 1.35 0.77 -1.03"]}}, "as_the_other_functionals_relaxed_it": {"rev-vdW-DF2": {"lattice_longer_by_percent": 0.5, "distance_from_its_H_to_Ru_ang": 2.95}, "vdW-DF2": {"lattice_longer_by_percent": 3.6, "distance_from_its_H_to_Ru_ang": 3.17}}, "orbital_levels_from_the_vacuum_eV": {"about": "An empty level within 1.2 eV of the vacuum is left out.", "r²SCAN+rVV10": {"free_adsorbate": {"highest_filled": -5.28}}}, "runs_below": "They are those on the slab with its adsorbate, and any that ran out of memory. The references' had like inputs, and are left out with their warnings. The first steps were stopped after six on purpose, which the DFT code can call a failure.", "run_times": ["relaxations with a learned potential, and not DFT (106 atoms): 34 s on one shared H100.", "search for poses with the learned potential PET-MAD-S 1.6.0 and D3, 2 runs (106 atoms): 1,045 to 1,175 s each on 16 vCPUs (Intel Xeon).", "r²SCAN+rVV10 first steps from several poses in the DFT code, 4 runs (106 atoms): 805 to 2,486 s each on 8 vCPUs (AMD EPYC, Intel Xeon).", "r²SCAN+rVV10 relaxation, 6 runs (106 atoms): 472 to 1,092 s each on 8 vCPUs (AMD EPYC, Intel Xeon).", "run in the DFT code that needed more memory: 875 s on 8 vCPUs (Intel Xeon).", "r²SCAN+rVV10 single point (106 atoms): 265 s on 16 vCPUs (AMD EPYC).", "r²SCAN+rVV10 single point, 3 runs (106 atoms): 405 to 919 s each on 8 vCPUs (AMD EPYC, Intel Xeon).", "rev-vdW-DF2 relaxation (106 atoms): 253 s on 8 vCPUs (AMD EPYC).", "rev-vdW-DF2 single point (106 atoms): 125 s on 8 vCPUs (AMD EPYC).", "vdW-DF2 relaxation (106 atoms): 710 s on 8 vCPUs (Intel Xeon).", "vdW-DF2 single point (106 atoms): 147 s on 8 vCPUs (AMD EPYC)."]}